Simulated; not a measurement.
{"formula": "V6Si5", "space_group": "Ibam", "property": "relaxed structure and formation energy", "method": {"name": "r²SCAN", "program": "dft", "known_error": "On magnetic metals in our tests, it missed measured formation enthalpies by 0.08 eV per atom and volumes by 2% on average."}, "notes": ["A learned potential took the relaxation's first steps, and DFT finished it. No distortion of lower symmetry was looked for, except any that an order of spins or orbitals brings, so the crystal may be unstable against one.", "The hull is built from a list of measured and predicted phases of these elements, in the same method. Most of those were relaxed by a learned potential and then loosely by DFT, which in a few left the potential's cell as it was.", "In our tests the cohesive energies of 22 transition metals missed by 0.4 eV per atom on average, and a compound carries its elements' errors in proportion.", "The states at the Fermi level are averaged over about 0.1 eV.", "A label such as V1 counts that element's sites, in the structure's order.", "The formation energy is relative to bcc V and diamond Si.", "r²SCAN can give a metal moments that are too large, or that the real one lacks, and can choose the wrong order."], "values": {"formation_energy_eV_per_atom": -0.573, "energy_above_hull_meV_per_atom": 6, "cohesive_energy_eV_per_atom": 5.24, "band_gap_eV": 0.0, "states_at_fermi_level_per_eV_per_atom": 0.61, "unenhanced_sommerfeld_coefficient_mJ_per_K2_per_mol_of_atoms": 1.43, "density_g_per_cm3": 5.21, "volume_Å3_per_atom": 12.93, "magnetic_order": "ferrimagnetic", "kind_of_order_is_decided_in_this_method": true, "net_moment_μB_per_formula_unit": 1.31, "dimensions_of_bonding": 3, "is_polar": false, "nearest_neighbours_Å": {"V–Si": 2.35, "Si–Si": 2.4, "V–V": 2.4}, "neighbours": {"V1": "8 V (2 at 2.40 and 6 at 2.95 to 3.19 Å) and 6 Si (2 at 2.42, 2 at 2.46 and 2 at 2.56 Å)", "V2": "7 Si at 2.53 to 2.73 Å and 9 V at 2.89 to 3.19 Å", "V3": "7 Si at 2.35 to 2.67 Å and 7 V at 2.89 to 3.17 Å", "Si1": "2 Si at 2.40 Å and 8 V (4 at 2.47 and 4 at 2.71 Å)", "Si2": "7 V at 2.35 to 2.67 Å and 3 Si (1 at 2.42 and 2 at 2.75 Å)", "Si3": "9 V at 2.39 to 2.73 Å and 2 Si at 2.76 Å"}, "lowest_mixture_of_other_formulas": [{"formula": "V5Si3", "space_group": "I4/mcm", "share_of_atoms": 0.727, "formation_energy_eV_per_atom": -0.622, "structure_is_from": "the Materials Project"}, {"formula": "VSi2", "space_group": "P6_222", "share_of_atoms": 0.273, "formation_energy_eV_per_atom": -0.464, "structure_is_from": "the Materials Project"}], "energy_above_that_mixture_meV_per_atom": 6}, "measured": ["Measured at an unlisted temperature: a = 7.501 Å, b = 15.966 Å and c = 4.858 Å (Bulletin de la Societe Francaise de Mineralogie et de Cristallographie 93, 23, 1970; COD 1008917). The relaxed volume is 2.2% smaller. In the measured cell, the relaxed fractional coordinates put every atom within 0.03 Å of its measured place.", "The measured enthalpy of formation is −0.525 ± 0.021 eV per atom, taken here to be of the form with space group Ibam (quoted by Hou et al., Zeitschrift für Naturforschung A, 2016).", "A measured enthalpy of formation is usually for about 298 K, and from the elements in their standard states. It includes zero-point motion and the heat that the compound and its elements take up from 0 K, which a calculated formation energy leaves out.", "Measured on V6Si5 (Ti6Ge5 type, Immm): density 5.09 g/cm³.", "Measured: formation enthalpy -542 kJ/mol (298 K, Knudsen effusion mass spectrometry).", "Measured: volume 13.22 Å³/atom (diffraction)."], "structure": {"cell": {"a": 7.461, "b": 15.864, "c": 4.806}, "sites": [["V", "8g", 0, 0.3107, 0.25], ["V", "8j", 0.1161, 0.1429, 0], ["V", "8j", 0.2466, 0.4349, 0], ["Si", "4a", 0, 0, 0.25], ["Si", "8j", 0.0898, 0.5635, 0], ["Si", "8j", 0.2013, 0.7862, 0]], "relaxed_in": "r²SCAN", "before_relaxation": {"source": "a measured one from the Crystallography Open Database", "space_group": "Ibam", "cell": {"a": 7.501, "b": 15.966, "c": 4.858}, "sites": [["V", "8g", 0, 0.3104, 0.25], ["V", "8j", 0.1133, 0.1427, 0], ["V", "8j", 0.2458, 0.4356, 0], ["Si", "4a", 0, 0, 0.25], ["Si", "8j", 0.0894, 0.5641, 0], ["Si", "8j", 0.2015, 0.7868, 0]]}}, "notes_on_the_results": {"notes": ["Learned potentials relaxed some other structures of this formula and put them higher, and DFT didn't calculate them. The nearest is in space group Immm, and is estimated to lie about 110 meV per atom higher.", "The relaxed crystal is itself among the listed phases, one from the Materials Project, and the Materials Project or the COD lists a sample in its space group."]}, "run_times": {"relaxation_and_ground_state": ["r²SCAN single point, 3 runs (22 atoms, spin-polarised): from 63 s to 2.0 min (both of those: 160 k-points, light settings) on 4 vCPUs (AMD EPYC), summing to 4.3 min.", "r²SCAN single point, 16 runs: from 11 s (22 atoms, 160 k-points, light settings) to 3.1 min (44 atoms, 160 k-points, spin-polarised) on 16 vCPUs, summing to 20 min.", "r²SCAN relaxation (22 atoms, 135 k-points, spin-polarised, 5 steps): 2.9 min on 16 vCPUs (AMD EPYC).", "r²SCAN single point with band energies (22 atoms, 320 k-points, bands at 175 k-points, spin-polarised): 86 s on 16 vCPUs (AMD EPYC).", "Together these used 6.9 vCPU-hours."]}}